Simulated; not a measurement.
{"formula": "CdAs2", "space_group": "P4_12_12", "property": "band gap under pressure", "method": {"name": "r²SCAN+rVV10, from cells of slightly less and more volume with the shape and atoms relaxed, at 0 K", "program": "dft", "known_error": "In our tests of r²SCAN on nine mostly stiff crystals without moments, the gap's dE/d ln V was on average 1.0 eV from the measured one and its dE/dP 7 meV per GPa, though a soft crystal's error per GPa can be many times that."}, "notes": ["The remaining notes are on the crystal's structure and ground state.", "The gap in r²SCAN+rVV10 is typically 20 to 30% too narrow, by our tests."], "caution": "The crystal's structure or ground state is in some doubt; see the notes after the results.", "structure": {"cell": {"a": 5.607, "c": 20.621}, "sites": [["Cd", "8b", 0.1271, 0.3559, 0.299], ["As", "8b", 0.0069, 0.0255, 0.1269], ["As", "8b", 0.1844, 0.7104, 0.0605]], "relaxed_in": "r²SCAN+rVV10", "starting_structure": "a guess, made by putting other elements into another crystal's structure, and relaxing or resizing it with learned potentials"}, "values": {"gap_slope_with_pressure_meV_per_GPa": 53.9, "gap_slope_with_log_volume_eV": -2.84, "least_direct_gap_slope_with_log_volume_eV": -2.75, "hydrostatic_bulk_modulus_GPa": 52.7}, "ground_state": {"method": "r²SCAN+rVV10", "program": "dft", "energy_above_hull_meV_per_atom": 22, "band_gap_eV": 1.12, "magnetic_order": "none"}, "notes_on_the_results": {"notes": ["With 2% less and more volume (steps of 0.02 in ln V), and the shape and atoms relaxed, the pressure changes by +1.10 and −1.01 GPa, which is a bulk modulus of 52.7 GPa. Each 1% of volume changes a by 0.36% and c by 0.28%.", "The r²SCAN+rVV10 gap changes by +57 meV when squeezed and by −56 meV when stretched, so dE/d ln V is −2.84 eV and dE/dP is 53.9 meV per GPa.", "The least direct gap changes by +55 meV when squeezed and by −55 meV when stretched, so its dE/d ln V is −2.75 eV and its dE/dP is 52.1 meV per GPa.", "The remaining notes are on the crystal's structure and ground state.", "The crystal lies 22 meV per atom above another structure of this formula, one from the Materials Project in space group I4_122."]}, "run_times": {"this_property": ["r²SCAN+rVV10 relaxation in a fixed cell, 5 runs (24 atoms, 64 k-points): from 25 s (1 step) to 63 s (5 steps) on 16 vCPUs (AMD EPYC), summing to 3.7 min.", "r²SCAN+rVV10 single point with band energies, 3 runs (24 atoms, 16 k-points, bands at 18 k-points): 15 to 16 s each on 16 vCPUs (AMD EPYC), summing to 47 s.", "Together these used 72 vCPU-minutes."]}}